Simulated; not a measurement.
{"formula": "HgZn2Se3", "space_group": "Cc", "property": "point defect", "of": {"defect": "Zn vacancy", "site": ["Zn", "4a", 0.0034, 0.2545, 0.5056]}, "method": {"name": "r²SCAN+rVV10 supercell at one k-point, searched from several starting structures in PBEsol, corrected for its size, and set against HSE06's band edges", "program": "VASP 6.6.1, with our DFT code for the band edges and the permittivity, and pydefect 0.10.1 for the correction", "known_error": "This sort of defect wasn't checked systematically, but donors' levels deeper than 0.1 eV were 0.4 eV from measured ones on average, and anion vacancies' 0.6 eV; formation energies were 0.5 eV off for Schottky and Frenkel pairs, nearly all in halides, and a like calculation of neutral oxygen vacancies was 0.8 eV off."}, "notes": ["Charges from +2 to −2 were calculated, in a supercell of 48 atoms whose images lie 10.8 Å apart. There, at one mean-value k-point, away from Γ, VASP relaxed 33 defect structures with PBEsol, and then, with r²SCAN+rVV10, the best at each charge that the defect held. A relaxation stops, often at its first step in the second functional, once it is predicted to gain under 4 meV more in the first or 8 meV in the second, and that gain is counted. One that runs out of steps may have up to 50 meV left. The size correction (after Kumagai and Oba) uses a static permittivity of 12.6 to 13.4 by axis. Of two sites it is on the one that is lowest at a charge of −2, by 0.03 eV in PBEsol. Its other charges were started only there, and on another site its levels may differ.", "The remaining notes are on the crystal's structure and ground state.", "Without spin–orbit coupling, a narrow gap in r²SCAN+rVV10 of a compound of Sb, Te, Hg or Tl can be too wide as well as too narrow.", "With spin–orbit coupling a gap in r²SCAN+rVV10 is usually too narrow, so it needn't be nearer the real one than the gap without."], "caution": "Some of these results are doubtful; see the notes after them.", "structure": {"cell": {"a": 7.094, "b": 12.335, "c": 7.073, "beta": 109.09}, "sites": [["Hg", "4a", 0, 0.0873, 0], ["Zn", "4a", 0.0025, 0.417, 0.0037], ["Zn", "4a", 0.0034, 0.2545, 0.5056], ["Se", "4a", 0.1055, 0.4184, 0.3698], ["Se", "4a", 0.1379, 0.2629, 0.8726], ["Se", "4a", 0.1405, 0.0947, 0.3961]], "relaxed_in": "r²SCAN+rVV10", "starting_structure": "a calculated one from the Alexandria database"}, "values": {"host_band_gap_eV": 1.44, "stable_charges": [2, 0, -2], "transition_levels": [{"charges": "+2/0", "above_valence_band_eV": 0.12, "below_conduction_band_eV": 1.31}, {"charges": "0/-2", "above_valence_band_eV": 0.4, "below_conduction_band_eV": 1.03}], "formation_energy_with_fermi_level_at_valence_band_top_eV": {"+2": 1.51, "+1": 2.49, "0": 1.76, "-2": 2.56}, "formation_energy_with_fermi_level_in_mid_gap_eV": 1.13, "growth_for_these_energies": {"favours_the_defect": "most", "chemical_potentials_from_elements_at_0_K_eV": {"Zn": -1.66}, "in_equilibrium_with": ["the phases into which the crystal would decompose, in its place", "elemental Se", "solid ZnSe from the Materials Project"]}, "opposite_growth": {"chemical_potentials_from_elements_at_0_K_eV": {"Zn": -1.15}, "in_equilibrium_with": ["the phases into which the crystal would decompose, in its place", "elemental Hg", "solid HgSe from the Materials Project", "solid ZnSe from the Materials Project"], "adds_to_formation_energy_eV": 0.51}}, "ground_state": {"method": "r²SCAN+rVV10", "program": "our DFT code", "energy_above_hull_meV_per_atom": 15, "magnetic_order": "none"}, "notes_on_the_results": {"notes": ["Aligned by the mean electrostatic potential, HSE06's valence-band top lies 0.29 eV below r²SCAN+rVV10's, and its conduction-band bottom 0.28 eV above r²SCAN+rVV10's, whose gap is 0.87 eV with the supercell's settings. These values leave out spin–orbit coupling, which narrows the ground state's gap by 0.11 eV. Unless it is said below, a deep level stays put while those edges move, so its depth changes by that edge's shift.", "The level (+2/0) takes more than one electron at once (negative U), and there the charge +1 lies 0.85 eV higher. The level (0/−2) takes more than one electron at once (negative U), and there the charge −1 lies 0.25 eV higher by a hydrogen-like estimate.", "At a charge of −2, its 4 nearest Se (at first 2.43 to 2.46 Å away) move by 0.1 to 0.3 Å inwards. At a charge of 0, one Se atom nearby moves 1.2 Å towards the site, and then has 1 Se at 2.43 Å and 2 Hg at 2.69 to 2.72 Å. At a charge of +2, one Se atom nearby moves 2.9 Å, into the empty site, and then has 3 Se at 2.48 to 2.67 Å.", "These energies put the crystal 15 meV per atom above its competing phases of other formulas, which is within the functional's error, so it is taken as level with them, which narrows the chemical potentials' range or fixes them.", "At a charge of 0 or above, the vacancy's holes can bond the anions around it in many ways. So further starting structures brought those anions together, or moved one towards the empty site. The most promising new structures, if any, were also relaxed in r²SCAN+rVV10, and count where it finds them clearly lower. A still lower one isn't ruled out. That near the valence-band top, and at so high a charge, (+2/0) may not lie in the gap at all, given the error of the correction for the cell's size.", "With the Fermi level less than 0.16 eV below the conduction-band bottom its energy is below zero, so it would form until it had pushed the Fermi level back.", "The level (+2/0) lies inside r²SCAN's own valence band, and would leave the gap if it moved with that edge to HSE06's. At a charge of +2 it has in effect become Se on Zn's site beside a vacancy of Se. No barrier to that change was calculated, so a plain vacancy may persist, with other levels. Only the nearest neighbours are listed, so longer bonds may be left out."]}, "run_times": {"this_property": ["Our DFT code, r²SCAN single point, 2 runs (12 atoms): 14 s (36 k-points) and 34 s (135 k-points) on 4 vCPUs (AMD EPYC).", "Our DFT code, r²SCAN single point with band energies (12 atoms, 100 k-points, bands at 150 k-points): 22 s on 16 vCPUs (AMD EPYC).", "Our DFT code, r²SCAN single point with band energies, 2 runs (12 atoms): 22 s (4×4×4 k-mesh, bands at 4 k-points) and 26 s (100 k-points, bands at 5 k-points) on 4 vCPUs (AMD EPYC).", "Our DFT code, HSE06 single point (12 atoms, 4×4×4 k-mesh): 2.6 min on 16 vCPUs (AMD EPYC).", "Our DFT code, r²SCAN DFPT Γ-point phonons, permittivity and Born charges with their ground state (12 atoms, 100 k-points, further k-points of its own for the field's response): 3.1 min on 16 vCPUs (AMD EPYC).", "pydefect, finite-size charge corrections, 23 runs: 2 to 3 s each on 4 vCPUs, summing to 47 s.", "Its runs, timed or not, include those on the perfect crystal, and any on an element, but not those behind its hull of competing phases."]}}